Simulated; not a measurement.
{"formula": "Mn3NiN", "space_group": "Pm-3m", "property": "magnetic ground state among collinear orders", "method": {"name": "r²SCAN", "program": "dft", "known_error": "On metals of V to Ni other than oxides and halides in our tests, it told rightly whether a magnet has a net moment or is an antiferromagnet in 82 of 96, made strong magnets' net moments 14% too large on average, and gave moments to 13 of 22 that have no magnetic order."}, "notes": ["The moments are spins alone, and a site's is that within a sphere whose radius is about 0.4 of its atom's shortest bond.", "r²SCAN can give a metal moments that are too large, or that the real one lacks, and can choose the wrong order.", "r²SCAN's large moments on Mn made several metals' volumes over 5% too large in our tests."], "caution": "Some of these results are doubtful; see the notes after them.", "structure": {"cell": {"a": 3.88}, "sites": [["Mn", "3c", 0, 0.5, 0.5], ["Ni", "1a", 0, 0, 0], ["N", "1b", 0.5, 0.5, 0.5]], "relaxed_in": "r²SCAN", "starting_structure": "a measured one from the Crystallography Open Database"}, "values": {"magnetic_order": "antiferromagnetic", "kind_of_order_is_decided_in_this_method": true, "net_moment_μB_per_formula_unit": 0.0, "site_moments_μB": {"Mn": [3.08, -3.08, 2.87, -2.87], "Ni": [0.42, -0.42]}, "list_of_orders": [{"order": "the ground state's order (spins opposed in 2/3 of the Mn–Mn pairs at 2.76 Å and 1/3 of the bridged Mn–Mn pairs at 3.90 Å)", "energy_meV_per_magnetic_atom": -37}, {"order": "spins opposed in 2/3 of the Mn–Mn pairs at 2.76 Å and none of the bridged Mn–Mn pairs at 3.90 Å", "energy_meV_per_magnetic_atom": -8.1}, {"order": "spins opposed in 1/3 of the Mn–Mn pairs at 2.76 Å and 1/3 of the bridged Mn–Mn pairs at 3.90 Å", "energy_meV_per_magnetic_atom": -5.7}, {"order": "parallel spins", "energy_meV_per_magnetic_atom": 0}, {"order": "spins opposed in half of the Mn–Mn pairs at 2.76 Å and all of the bridged Mn–Mn pairs at 3.90 Å", "energy_meV_per_magnetic_atom": 152}]}, "measured": ["The measured magnetic order of its Mn atoms is antiferromagnetic, in a triangular pattern within the (111) planes, by neutron diffraction, on a powder (quoted by Rimmler, thesis, 2024).", "A real order can be non-collinear, or repeat over a longer distance than any of the few arrangements that are calculated."], "ground_state": {"method": "r²SCAN", "program": "dft", "energy_above_hull_meV_per_atom": 53}, "notes_on_the_results": {"notes": ["By their coarse meshes of k-points, the list's energies can be several meV off.", "Spins are opposed in 2/3 of the Mn–Mn pairs at 2.74 Å and in 1/3 at 3.88 Å. The pairs that N bridges at over 140° are Mn–N–Mn at 3.88 Å (180°), 1/3 opposed.", "This is the lowest state found from six collinear starts. The list's distances and energies, per Mn, are from rougher runs with fewer k-points, on the structure relaxed from parallel spins. With the two compared states relaxed and with the full k-points, this state lies 42 meV per Mn below parallel spins.", "In its magnetic order, a distortion strains the crystal by up to 0.8% and shifts atoms by up to 0.06 Å, which is averaged out in the structure that is given. Before that averaging, 2/3 of Mn has 2 N at 1.95 Å and 1/3 has 2 N at 1.92 Å."]}}